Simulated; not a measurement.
{"formula": "Sr4Nb2O9", "space_group": "P6_3/m", "property": "vacancy", "of": {"defect": "Nb vacancy", "charge": 0}, "method": {"name": "r²SCAN supercell, relaxed in a fixed cell", "program": "dft", "known_error": "In 25 pure metals the vacancy's energy was 0.3 eV from the measured one on average and up to 1.1 eV off, and five vacancies other than O's in compounds with a gap were 0.2 to 1.1 eV too low; no alloy or metallic compound was checked, and of magnetic compounds only two oxides, whose O vacancies were 0.3 and 0.9 eV too high."}, "notes": ["It is in a supercell of 90 atoms that repeats every 10.2 Å.", "In the compound the chemical potential of Nb is at most its element's, and wherever it is lower, the vacancy costs less by as much.", "Only the neutral defect was calculated, though in a crystal with a gap a charged one may cost less.", "The remaining notes are on the crystal's structure and ground state.", "In a wide-gap oxide of Ti, V, Nb, Ta, Mo or W, the gap in r²SCAN is typically 0 to 15% below the measured edge of absorption, by our tests."], "caution": "Some of these results are doubtful; see the notes after them.", "structure": {"cell": {"a": 5.883, "c": 15.692}, "sites": [["Sr", "2a", 0, 0, 0.25], ["Sr", "2b", 0, 0, 0], ["Sr", "4f", "1/3", "2/3", 0.1389], ["Nb", "4f", "1/3", "2/3", 0.6542], ["O", "6h", 0.448, 0.0374, 0.25], ["O", "12i", 0.0826, 0.3501, 0.6032]], "relaxed_in": "r²SCAN", "starting_structure": "a calculated one from the Materials Project"}, "values": {"formation_energy_with_its_atom_put_in_its_element_eV": 13.75, "the_same_with_no_atom_moved_eV": 18.32, "element_as": "bcc Nb (space group Im-3m)", "change_of_net_moment_muB": 1.0}, "ground_state": {"method": "r²SCAN", "program": "dft", "energy_above_hull_meV_per_atom": 0, "magnetic_order": "none"}, "notes_on_the_results": {"notes": ["A magnetic order or a slight distortion makes its Nb atoms unlike, and this is the cheapest that was calculated.", "Relaxing moves the nearest atoms: 6 O by between 0.75 Å inwards and 0.28 Å outwards. That counts only the distance from the site, and the whole move is up to 1.86 Å. The distances that shorten by 0.4 Å or more, to under 3.6 Å, are 2 O–O from 2.95 to 1.35 Å, 1 O–Sr from 4.16 to 2.93 Å, 1 O–Sr from 4.16 to 3.11 Å, 2 O–Sr from 4.40 to 3.42 Å, 1 O–Sr from 4.16 to 3.38 Å, 1 O–Sr from 5.07 to 3.41 Å and 10 more, which may include new bonds.", "The crystal's gap in r²SCAN is 4.34 eV, and the vacancy leaves 6.0 electrons in it, about 0.5 eV above the valence band, and 1.0 empty states in it, about 1.1 eV above the valence band. Further filled levels lie up to about 0.2 eV above the valence band.", "Many real oxides, nitrides and halides trap a hole on one or two anions beside a cation's vacancy, and a functional without exact exchange tends to spread it. So such a vacancy's empty levels may lie much deeper in the gap, and nothing here shows that it is a shallow acceptor.", "One Sr lies 9.6 Å away, about as far as the supercell reaches, yet its bond to one O, which is 7.5 Å from the defect, goes from 2.65 to 2.82 Å. So the distortion may be that of the defect and its copies together, and a lone one's may differ. A learned potential (PET-OMat) gave DFT its first guesses. It also pushed the atoms around this vacancy to look for other minima, and the lowest that it reached in that way led DFT to the form that counts. Such a search can miss a still lower one. 17 further starting structures for DFT had a new bond or two between the vacancy's anions, or one anion moved into the empty site. Those gave no clearly lower form. Also relaxed: another Nb from a pushed guess, 0.01 eV higher (its largest move is O's 1.86 Å, its shortest new contact is O–O at 1.34 Å and its highest filled level lies about 0.5 eV above the valence band); another Nb from a starting structure with an anion in the empty site, 1.00 eV higher (its largest move is O's 1.87 Å, its shortest new contact is O–O at 1.42 Å and its highest filled level lies about 1.0 eV above the valence band); another Nb from a starting structure with bonded anions, 1.03 eV higher (its largest move is O's 1.37 Å, its shortest new contact is O–O at 1.43 Å and its highest filled level lies about 1.1 eV above the valence band); Nb from a starting structure with bonded anions, 1.04 eV higher; another Nb from a starting structure with bonded anions, 1.36 eV higher; Nb from a starting structure with bonded anions, 1.50 eV higher; Nb from a starting structure with bonded anions, 1.74 eV higher; Nb from a starting structure with bonded anions, 2.35 eV higher; another Nb from a starting structure with bonded anions, 2.55 eV higher; Nb from the undistorted crystal, 3.51 eV higher; another Nb from the undistorted crystal, 3.54 eV higher.", "The remaining notes are on the crystal's structure and ground state.", "The crystal's relaxation began in space group P-1 with 30 atoms in the primitive cell, and ended within 0.03 Å of the higher symmetry of space group P6_3/m."]}, "run_times": {"this_property": ["The learned potential PET-OMat, relaxations of a supercell with a vacancy (89 atoms, 2 defect positions): 6.3 min on 16 vCPUs (AMD EPYC).", "r²SCAN relaxation in a fixed cell, 43 runs (4 k-points): from 45 s (90 atoms, 9 steps) to 2.7 min (89 atoms, spin-polarised, 16 steps) on 16 vCPUs (AMD EPYC), summing to 64 min.", "r²SCAN single point, 47 runs: from 14 s (30 atoms, 36 k-points) to 97 s (89 atoms, 12 k-points, spin-polarised) on 16 vCPUs, summing to 30 min.", "r²SCAN single point (30 atoms, 12 k-points): 13 s on 4 vCPUs (AMD EPYC).", "Together these used 27 vCPU-hours.", "Its runs, timed or not, include those on the perfect crystal, but not any shared ones behind its element's energy."]}}